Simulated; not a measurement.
{"formula": "CuSb", "space_group": "P6_3/mmc", "property": "orbital make-up of the electronic states", "method": {"name": "r²SCAN, with Löwdin's projections of the states", "program": "our DFT code", "known_error": "In our tests on 61 crystals, our DFT code and VASP agreed within 0.05 eV on a centre and 1 point on a share nine times in ten, but another choice of orbitals often changes a share by 10 to 60% of itself, and typically moves a centre by 0.1 eV, or by 0.3 for an early metal's d and 0.7 for a metal's p."}, "notes": ["Our DFT code projects the states on free atoms' orbitals, made orthogonal by Löwdin's method, and our own script averages over energy, so counts and shares are approximate.", "A shell's centre is the mean energy of the middle 80% of its filled states, over all its element's atoms, and its marks are the means around their 10% and 90% points. Its count includes its share of the bonds, so a formally empty shell has one too.", "Energies are from the Fermi level, and states are counted down to −12 eV, or −17 for Sb 5s and Sb 5p. A shell may have gaps between its marks, so its centre is a mean and needn't be a level. Weight in a distant band can pull a mark far out, and the centre too.", "Densities of states are of both spins, and are converged to about 5%, except beside narrow peaks and in dips. Those at the Fermi level are averaged over about 0.1 eV, so beside a steep edge they take in its tail.", "The rest of the states lies in shells that aren't named, such as most elements' outer s, or in no orbital, as between the atoms. Most metals' empty p shells aren't projected on, so their neighbours' counts and shares take in part of that weight.", "These states are calculated without spin–orbit coupling, which would split Sb 5p."], "structure": {"cell": {"a": 4.18, "c": 5.093}, "sites": [["Cu", "2a", 0, 0, 0], ["Sb", "2c", "1/3", "2/3", 0.25]], "relaxed_in": "r²SCAN", "starting_structure": "a calculated one from the Alexandria database"}, "values": {"filled_shells": {"Cu 3d": {"electrons_per_atom": 9.7, "centre_eV": -3.66, "lower_mark_eV": -4.7, "upper_mark_eV": -2.6}, "Sb 5s": {"electrons_per_atom": 1.8, "centre_eV": -9.48, "lower_mark_eV": -11.6, "upper_mark_eV": -3.0}, "Sb 5p": {"electrons_per_atom": 3.5, "centre_eV": -3.64, "lower_mark_eV": -6.9, "upper_mark_eV": -0.8}}, "states_at_the_fermi_level_per_eV_per_atom": 0.44, "mean_states_per_eV_per_atom_in_ranges_from_the_fermi_level": {"−1.5 to 0 eV": 0.39, "−0.3 to 0 eV": 0.34, "0 to 0.3 eV": 0.47, "0 to 1.5 eV": 0.39}, "shares_at_the_fermi_level_percent": {"Sb 5p": 65, "Cu 3d": 16, "Sb 5s": 6, "the rest": 13}, "states_at_the_fermi_level_per_eV_per_atom_of_its_element": {"Cu 3d": 0.14, "Sb 5s": 0.057, "Sb 5p": 0.58}}, "ground_state": {"method": "r²SCAN", "program": "our DFT code", "energy_above_hull_meV_per_atom": 40, "magnetic_order": "none"}, "notes_on_the_results": {"notes": ["Within 1.5 eV of the Fermi level the density of states, per eV and atom and averaged over about 0.1 eV, is highest (0.47) at +0.10 eV. Within 1.5 eV of the Fermi level it is lowest (0.28) at −0.30 eV."]}, "run_times": {"this_property": ["Our DFT code, r²SCAN single point with density of states (4 atoms, 700 k-points, 4,212-point k-mesh for the density of states): 15 s on 4 vCPUs (AMD EPYC)."]}}